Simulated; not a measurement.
{"formula": "Cs2CoI4", "space_group": "Pnma", "property": "electronic permittivity and Born charges", "method": {"name": "HSE06 perturbation theory, with the ions held, on the structure from r²SCAN+U+rVV10 (U = 2.3 eV on Co), in its magnetic order and averaged over that order's domains", "program": "dft", "known_error": "In our tests of HSE06 on 15 magnetic insulators, beside four in which it gave no value or didn't finish, the electronic permittivity was typically 6% from the measured one, and no crystal's mean error was much over 10%, except in two compounds of Eu, whose values were 20 and 51% too high."}, "notes": ["The indices and the reflectance, at normal incidence, hold well below the gap and above the vibrations, and the polarisability is by Clausius and Mossotti's relation. A single permittivity is a mean over directions, and the single index and the reflectance follow from the mean electronic permittivity. The principal indices are listed lowest first, and the birefringence is their spread.", "Tensors have x along a and y in the plane of a and b, and a Born tensor is that of the atom at its site's listed position, with a row for each direction of the field. An element's sites are numbered in the structure's order.", "The structure's stability wasn't tested in HSE06.", "The values leave out spin–orbit coupling.", "The remaining notes are on the crystal's structure and ground state.", "In our tests on five chlorides and bromides, the gap in r²SCAN with a U was up to 1.5 eV too narrow.", "With spin–orbit coupling a gap in r²SCAN+U+rVV10 is usually too narrow, so it needn't be nearer the real one than the gap without.", "r²SCAN+U+rVV10 can choose the wrong magnetic order, or give one to a crystal that really has none."], "caution": "The crystal's structure or ground state is in some doubt; see the notes after the results.", "values": {"electronic_permittivity": 3.31, "refractive_index": 1.82, "principal_refractive_indices": [1.807, 1.818, 1.835], "birefringence": 0.028, "reflectance_below_the_gap": 0.085, "electronic_polarisability_Å3_per_formula_unit": 32.7, "electronic_permittivity_tensor": [[3.31, 0, 0], [0, 3.37, 0], [0, 0, 3.27]], "born_charges_e": [{"site": "Cs1", "mean": 1.36, "tensor": [[1.37, 0, 0.05], [0, 1.32, 0], [0.03, 0, 1.38]]}, {"site": "Cs2", "mean": 1.35, "tensor": [[1.47, 0, 0.01], [0, 1.31, 0], [0.01, 0, 1.28]]}, {"site": "Co", "mean": 1.6, "tensor": [[1.64, 0, 0.09], [0, 1.64, 0], [0.13, 0, 1.51]]}, {"site": "I1", "mean": -1.08, "tensor": [[-0.89, 0, -0.25], [0, -0.81, 0], [-0.26, 0, -1.55]]}, {"site": "I2", "mean": -1.07, "tensor": [[-1.64, 0, -0.04], [0, -0.76, 0], [-0.07, 0, -0.83]]}, {"site": "I3", "mean": -1.08, "tensor": [[-0.98, 0.18, 0.16], [0.25, -1.35, -0.34], [0.11, -0.3, -0.9]]}]}, "structure": {"cell": {"a": 10.806, "b": 8.198, "c": 14.219}, "sites": [["Cs", "4c", 0.0242, 0.25, 0.1634], ["Cs", "4c", 0.3681, 0.25, 0.8989], ["Co", "4c", 0.2644, 0.25, 0.5774], ["I", "4c", 0.1859, 0.25, 0.4043], ["I", "4c", 0.5038, 0.25, 0.6051], ["I", "8d", 0.1702, 0.5079, 0.6541]], "relaxed_in": "r²SCAN+U+rVV10 (U = 2.3 eV on Co)", "starting_structure": "a calculated one from the Materials Project"}, "ground_state": {"method": "r²SCAN+U+rVV10", "program": "dft", "energy_above_hull_meV_per_atom": 0, "magnetic_order": "antiferromagnetic"}, "notes_on_the_results": {"notes": ["The remaining notes are on the crystal's structure and ground state.", "The ground state's band edges weren't searched for again with spin–orbit coupling, so its gap with that may be too wide."]}, "run_times": {"this_property": ["HSE06 single point (56 atoms, 2 k-points, spin-polarised): 4.0 h on 32 vCPUs (Intel Xeon).", "HSE06 DFPT permittivity and Born charges with their ground state (56 atoms, 2 k-points, further k-points of its own for the field's response, spin-polarised): 78 min on 32 vCPUs (Intel Xeon).", "Together these used 171 vCPU-hours."]}}